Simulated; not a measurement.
{"formula": "Cs2CO3", "space_group": "P6_3/mmc", "property": "Bader charges", "method": {"name": "r²SCAN, with Bader's analysis of the density", "program": "our DFT code", "known_error": "In our tests on over 100 crystals, our DFT code's and VASP's mean charges of an element differed by 0.01 e in the median, and by about 0.3 e at most, in perchlorates, where our DFT code's match a calculation with all the electrons."}, "notes": ["A Bader charge is not an oxidation state: in a salt it's usually smaller, and in an alloy it also counts how the atoms share the space.", "Our own script averages the atoms' charges, and gives any maximum of the density on a bond between two like atoms of a non-metal or metalloid to those atoms.", "The remaining notes are on the crystal's structure and ground state.", "The gap in r²SCAN is typically 20 to 30% too narrow, by our tests."], "caution": "The crystal's structure or ground state is in some doubt; see the notes after the results.", "structure": {"cell": {"a": 6.298, "c": 7.525}, "sites": [["Cs", "2a", 0, 0, 0], ["Cs", "2c", "1/3", "2/3", 0.25], ["C", "2d", "1/3", "2/3", 0.75], ["O", "6h", 0.7852, 0.5704, 0.25]], "relaxed_in": "r²SCAN", "starting_structure": "a calculated one from the Materials Cloud three-dimensional crystals database, as copied in the data set Massive Atomic Diversity"}, "values": {"mean_charges_e": {"Cs": 0.88, "C": 2.3, "O": -1.36}, "mean_basin_volumes_Å3": {"Cs": 35.5, "C": 3.5, "O": 18.1}}, "ground_state": {"method": "r²SCAN", "program": "our DFT code", "energy_above_hull_meV_per_atom": 14, "magnetic_order": "none"}, "notes_on_the_results": {"notes": ["The remaining notes are on the crystal's structure and ground state.", "The crystal lies 14 meV per atom above another structure of this formula, one from the Materials Project in space group P2_1/c."]}, "run_times": {"this_property": ["Our DFT code, r²SCAN single point with Bader charges (12 atoms, 180 k-points): 20 s on 4 vCPUs (AMD EPYC)."]}}